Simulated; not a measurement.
{"formula": "AgMgPO4", "space_group": "I-4", "property": "refractive index and optical absorption", "method": {"name": "r²SCAN by independent particles, moved to HSE06's gap, without excitons, local fields, phonons or spin–orbit coupling", "program": "dft", "known_error": "In our tests on 54 crystals with direct gaps over 1.2 eV, it missed the refractive index measured below the gap by 3% on average, while Abbe numbers were about a quarter too high, and absorption near the edge was often only half the measured."}, "notes": ["The remaining notes are on the crystal's structure and ground state.", "r²SCAN puts Cu's and Ag's filled d levels too high, so such a compound's gap is typically 0.8 to 1.5 eV too narrow, and can close."], "caution": "Some of these results are doubtful; see the notes after them.", "values": {"refractive_index_at_long_wavelengths": 1.61, "electronic_permittivity": 2.58, "refractive_index_at_589_nm": 1.62, "birefringence_at_long_wavelengths": 0.002, "birefringence_at_589_nm": 0.002, "abbe_number": 59, "onset_of_direct_absorption_at_1_per_μm_eV": 4.98, "onset_above_band_gap_eV": 0.83, "onset_of_direct_absorption_at_10_per_μm_eV": 7.45, "direct_absorption_at_589_nm_per_μm": 0, "efficiency_of_an_ideal_solar_cell_0.5_μm_thick_by_direct_absorption_percent": 0.0}, "structure": {"cell": {"a": 5.133, "c": 7.637}, "sites": [["Ag", "2a", 0, 0, 0], ["Mg", "2b", 0, 0, 0.5], ["P", "2c", 0, 0.5, 0.25], ["O", "8g", 0.133, 0.2917, 0.3646]], "relaxed_in": "r²SCAN", "starting_structure": "a calculated one from the Alexandria database"}, "ground_state": {"method": "r²SCAN", "program": "dft", "energy_above_hull_meV_per_atom": 38, "magnetic_order": "none"}, "notes_on_the_results": {"notes": ["Every transition is moved up by 1.43 eV, which makes the least direct gap 4.70 eV, as in HSE06. The band gap in HSE06 is 4.15 eV, and without phonons nothing is absorbed between the two.", "The transition across r²SCAN's least direct gap, at Γ, is weak: its Kane energy 2|p|²/m is 0.12 eV, as a mean over polarisations (0.00 across c and 0.37 along c). The first transition at that point whose mean Kane energy is 1 eV or more lies 2.49 eV higher.", "Some polarisation reaches 1 per μm at 4.77 eV, and at 5.02 eV all of them do, a spread of 0.25 eV. By axis, it is first reached at 5.02 eV across c and 4.77 eV along c.", "Up to 12 eV, the mean ε₂, smoothed, has a peak of 2.6 at 10.2 eV.", "Spin–orbit coupling, which is left out, narrows the band gap by 0.05 eV, and may move the onsets by as much.", "The onsets share the error of HSE06's gap. In our tests on crystals other than halides to which it gave 4 to 6 eV, HSE06 missed 14 measured band gaps by 0.4 eV on average, nearly always too narrow, and 28 edges of absorption by as much, either way.", "The remaining notes are on the crystal's structure and ground state.", "The crystal lies 38 meV per atom above another structure of this formula, one built by analogy with a form of AgCoPO₄, in space group P-1."]}, "run_times": {"this_property": ["HSE06 single point with band energies (7 atoms, 5×5×5 k-mesh, bands at 4 k-points): 15 s on 16 vCPUs (AMD EPYC).", "r²SCAN single point with independent-particle optics, 2 runs (7 atoms, 6×6×6 k-mesh): 11 s (1 k-point for the optics, 12 empty bands) and 82 s (23 empty bands) on 4 vCPUs (AMD EPYC).", "Together these used 10 vCPU-minutes."]}}